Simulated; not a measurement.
{"formula": "LaMn2AsN2", "space_group": "P2_1/m", "property": "magnetic ground state among collinear orders", "method": {"name": "r²SCAN", "program": "dft", "known_error": "On metals of V to Ni other than oxides and halides in our tests, it told rightly whether a magnet has a net moment or is an antiferromagnet in 82 of 96, made strong magnets' net moments 14% too large on average, and gave moments to 13 of 22 that have no magnetic order. Its competing phases and elements may have used one too. Put on one zero, their energies agreed within 0.13 meV per atom in nine of ten, but about one magnetic run in fifty ended in another state."}, "notes": ["The moments are spins alone, and a site's is that within a sphere whose radius is about 0.4 of its atom's shortest bond.", "A label such as N1 counts that element's sites, in the structure's order.", "r²SCAN can give a metal moments that are too large, or that the real one lacks, and can choose the wrong order."], "caution": "Some of these results are doubtful; see the notes after them.", "values": {"magnetic_order": "antiferromagnetic", "kind_of_order_is_decided_in_this_method": false, "net_moment_μB_per_formula_unit": 0.0, "site_moments_μB": {"Mn": [1.35, -1.35], "As": [0.1, -0.1], "N1": [0.06, -0.06], "N2": [0.09, -0.09]}, "list_of_orders": [{"order": "parallel spins (0.9 μB on Mn)", "energy_meV_per_magnetic_atom": 0}, {"order": "spins opposed in none of the Mn–Mn pairs at 2.39 Å, half at 5.09 Å and 3/7 at 7.00 Å", "energy_meV_per_magnetic_atom": 6.6}, {"order": "the ground state's order (spins opposed in none of the Mn–Mn pairs at 2.39 Å, all at 5.09 Å and 6/7 at 7.00 Å)", "energy_meV_per_magnetic_atom": 11.2}, {"order": "spins opposed in none of the Mn–Mn pairs at 2.39 Å, half at 5.09 Å and 5/7 at 7.00 Å", "energy_meV_per_magnetic_atom": 11.4}, {"order": "spins opposed in all of the Mn–Mn pairs at 2.39 Å, none at 5.09 Å and 3/7 at 7.00 Å (1.7 μB on Mn)", "energy_meV_per_magnetic_atom": 51}]}, "structure": {"cell": {"a": 5.949, "b": 4.765, "c": 7.038, "beta": 109.92}, "sites": [["La", "2e", 0.1881, 0.25, 0.3637], ["Mn", "4f", 0.3761, 0.4999, 0.8184], ["As", "2e", 0.747, 0.25, 0.9343], ["N", "2e", 0.1418, 0.25, 0.6946], ["N", "2e", 0.597, 0.25, 0.3673]], "relaxed_in": "r²SCAN", "starting_structure": "a calculated one from the Alexandria database"}, "ground_state": {"method": "r²SCAN", "program": "dft", "energy_above_hull_meV_per_atom": 282}, "notes_on_the_results": {"notes": ["By their coarse meshes of k-points, the list's energies can be several meV off.", "The magnetic order is undecided, since the lowest states are too close to rank with confidence. One of them has a net moment of 2.8 μB per formula unit, and the values are for another. Spins are parallel out to 4.76 Å, and opposed in all of the Mn–Mn pairs at 5.14 Å and in all at 5.17 Å. The spins form (001) layers 2.4 to 4.2 Å apart, two up and two down.", "This is the lowest state found from 23 collinear starts. The list's distances and energies, per Mn, are from rougher runs with fewer k-points, on the structure relaxed from parallel spins. With the two compared states relaxed and with the full k-points, this state lies 3.2 meV per Mn below parallel spins. The list leaves out further states, from +35 up.", "This order ends lower than in the list, after a relaxation that shifts atoms by up to 0.06 Å.", "The ground state's bands, in r²SCAN, touch or overlap only slightly, and that functional can close a real gap."]}}